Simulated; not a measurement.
{"formula": "LaMg2NbN4", "space_group": "Pmn2_1", "property": "point defect", "of": {"defect": "interstitial H"}, "method": {"name": "r²SCAN supercell at one k-point, searched from several starting structures in PBEsol, corrected for its size, and set against HSE06's band edges", "program": "VASP 6.6.1, with our DFT code for the band edges and the permittivity, and pydefect 0.10.1 for the correction", "known_error": "Hydrogen's levels were 0.07 eV from measured ones on average in eight semiconductors, though in wide gaps it came out deep where a shallow state is also seen; formation energies were 0.5 eV off for Schottky and Frenkel pairs, nearly all in halides, and a like calculation of neutral oxygen vacancies was 0.8 eV off."}, "notes": ["Charges from +1 to −1 were calculated, in a supercell of 64 atoms whose images lie 10.9 Å apart. There, at one mean-value k-point, away from Γ, VASP relaxed eleven defect structures with PBEsol, and then, with r²SCAN, the best at each charge that the defect held. A relaxation stops, often at its first step in the second functional, once it is predicted to gain under 4 meV more in the first or 8 meV in the second, and that gain is counted. One that runs out of steps may have up to 50 meV left. The size correction (after Kumagai and Oba) uses a static permittivity of 11.6 to 15.5 by axis.", "Only its likeliest places were calculated, so a lower one may have been missed. Only the nearest neighbours are listed, so longer bonds may be left out. HSE06 often makes so wide a gap too narrow, by a few tenths of an eV or, in the widest, by over 2 eV, so levels may lie further from one edge or both than is given, and one just inside the true gap may be missed. The edges' error also passes into the formation energies of charged states, and of those with a shallow or localised carrier.", "The remaining notes are on the crystal's structure and ground state.", "The gap in r²SCAN is typically 20 to 30% too narrow, by our tests."], "caution": "Some of these results are doubtful; see the notes after them.", "structure": {"cell": {"a": 7.4, "b": 5.938, "c": 5.465}, "sites": [["La", "2a", 0, 0.1776, 0], ["Mg", "4b", 0.2493, 0.3316, 0.4846], ["Nb", "2a", 0, 0.8056, 0.4797], ["N", "2a", 0, 0.1352, 0.5322], ["N", "2a", 0, 0.786, 0.1245], ["N", "4b", 0.2162, 0.6608, 0.6055]], "relaxed_in": "r²SCAN", "starting_structure": "a calculated one from the Alexandria database"}, "values": {"host_band_gap_eV": 3.5, "stable_charges": [1, -1], "transition_levels": [{"charges": "+1/-1", "above_valence_band_eV": 2.39, "below_conduction_band_eV": 1.11}], "formation_energy_with_fermi_level_at_valence_band_top_eV": {"+1": -0.89, "-1": 3.89}, "formation_energy_with_fermi_level_in_mid_gap_eV": 0.86, "growth_for_these_energies": {"favours_the_defect": "most", "chemical_potentials_from_elements_at_0_K_eV": {"H": -0.71}, "in_equilibrium_with": ["H₂ gas at 1000 K and 1 bar"]}}, "ground_state": {"method": "r²SCAN", "program": "our DFT code", "energy_above_hull_meV_per_atom": 10, "magnetic_order": "none"}, "notes_on_the_results": {"notes": ["Aligned by the mean electrostatic potential, HSE06's valence-band top lies 0.52 eV below r²SCAN's, and its conduction-band bottom 0.13 eV above r²SCAN's, whose gap is 2.85 eV with the supercell's settings. Unless it is said below, a deep level stays put while those edges move, so its depth changes by that edge's shift.", "The level (+1/−1) takes more than one electron at once (negative U), and there the charge 0 lies 0.39 eV higher with its electron self-trapped (and its self-interaction taken out).", "At a charge of +1, it has 1 N at 1.03 Å. At a charge of −1, it has 1 Nb at 2.11 Å, 2 Mg at 2.12 to 2.55 Å, 2 La at 2.30 to 2.71 Å and 3 N at 2.44 to 2.55 Å.", "The following capture's numbers are only for information, and aren't settled, since one of its two states is never stable. At a charge of 0 the defect can capture a hole from the valence-band top, which frees 2.79 eV. The atoms then move, by 3.2 amu^½ Å in mass-weighted distance, and give 0.68 eV to phonons, so the emission peaks at 2.10 eV. Of that relaxation, 0.20 eV is the correction for the cell's size, mostly for the ions' polarisation beyond it. The motion and its forces are only those within the cell. By the forces that set off that motion, the phonons' mean energy is 63 meV, and so the Huang–Rhys factor is 11. That makes the band 0.49 eV wide at half its height in the cold, and 0.53 eV at 300 K. The two states' parabolas cross 1.6 eV up, which is the classical barrier to capture without light. Any error in HSE06's gap passes into these energies. This capture is at the level (+1/0), 2.79 eV above the valence-band top and 0.72 eV below the conduction-band bottom. That isn't among the levels above, since the state at a charge of 0 misses being stable by 0.39 eV where it comes nearest. In that state the electron traps itself. 52% of its orbital is on one Nb, with 20% in all on two La and 9% on one N nearby. The Nb's 4 bonds to N, of 1.93 to 2.08 Å, lengthen by between 0.01 and 0.12 Å.", "Much of the conduction-band bottom lies on La, whose 4f levels r²SCAN misplaces, so the defect's levels are less sure than usual.", "With the Fermi level at the valence-band top, the formation energy is 1.89 eV at a charge of 0. By these runs that charge is never stable.", "H₂ is taken as no richer than at 1000 K and 1 bar, and all else is at 0 K. With the Fermi level less than 0.89 eV above the valence-band top its energy is below zero, so it would form until it had pushed the Fermi level back."]}, "run_times": {"this_property": ["Our DFT code, r²SCAN single point (16 atoms, 36 k-points): 10 s on 4 vCPUs (AMD EPYC).", "Our DFT code, HSE06 single point with band energies (16 atoms, 54 k-points, bands at 2 k-points): 1.7 min on 16 vCPUs (Intel Xeon).", "Our DFT code, r²SCAN single point with band energies (16 atoms, 72 k-points, bands at 4 k-points): 28 s on 4 vCPUs (Intel Xeon).", "Our DFT code, r²SCAN DFPT Γ-point phonons, permittivity and Born charges with their ground state (16 atoms, 36 k-points, further k-points of its own for the field's response): 41 s on 16 vCPUs (Intel Xeon).", "pydefect, finite-size charge corrections, 16 runs: 2 to 4 s each on 4 vCPUs (Intel Xeon), summing to 43 s.", "Its runs, timed or not, include those on the perfect crystal, and any on an element, but not those behind its hull of competing phases."]}}